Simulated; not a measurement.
{"formula": "Mg3PdPt", "space_group": "Cmcm", "property": "plasma frequency and Fermi velocity", "method": {"name": "r²SCAN", "program": "The DFT code and BoltzTraP2 26.3.1", "known_error": "In our tests on 28 metals, its plasma frequencies missed the measured ones by 13% in the median and were mostly too high, most of all in the magnets Fe and FeSn, at 1.7 and 2.6 times the measured."}, "notes": ["BoltzTraP2 interpolated the bands from 523 irreducible k-points. The sums over the Fermi surface are at 300 K, without spin–orbit coupling. The plasma frequency is Drude's, unscreened. All electrons are taken to have one mean free path λ, which isn't calculated. Correlations that make electrons heavier are left out."], "values": {"plasma_frequency_eV": 6.2, "rms_fermi_velocity_1e5_m_per_s": 9.04, "resistivity_times_mean_free_path_1e-16_ohm_m2": 12.0, "lowest_plasma_frequency_eV": 5.27, "highest_plasma_frequency_eV": 6.66, "resistivity_times_mean_free_path_along_best_axis_1e-16_ohm_m2": 9.95, "resistivity_times_mean_free_path_along_worst_axis_1e-16_ohm_m2": 18.8}, "structure": {"cell": {"a": 4.567, "b": 15.989, "c": 4.57}, "sites": [["Mg", "4c", 0, 0.0634, 0.25], ["Mg", "4c", 0, 0.2498, 0.25], ["Mg", "4c", 0, 0.4356, 0.25], ["Pd", "4c", 0, 0.6535, 0.25], ["Pt", "4c", 0, 0.8484, 0.25]], "relaxed_in": "r²SCAN", "starting_structure": "a calculated one from the Alexandria database"}, "ground_state": {"method": "r²SCAN", "program": "dft", "energy_above_hull_meV_per_atom": 42, "magnetic_order": "none"}, "notes_on_the_results": {"notes": ["The plasma frequency is 6.66 eV along c, 6.57 along a and 5.27 along b, with a root mean square of 6.20. On their own k-mesh, these sums have 0.30 states per eV and atom at the Fermi level.", "The resistivity times λ is 9.95 × 10⁻¹⁶ Ω m² along c, 10.3 along a and 18.8 along b, with a harmonic mean of 12.0."]}, "run_times": {"this_property": ["r²SCAN single point with band energies, 5 runs (10 atoms, 280 k-points): from 8 s (bands at 84 k-points) to 29 s (bands at 320 k-points) on 16 vCPUs, summing to 77 s.", "BoltzTraP2, band interpolation and Boltzmann transport, 3 runs (10 atoms, 7 bands): from 13 s (216 irreducible k-points) to 16 s (523 irreducible k-points) on 4 vCPUs (AMD EPYC), summing to 45 s.", "Together these used 24 vCPU-minutes."]}}